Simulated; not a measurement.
{"formula": "CsRu(NH3)6(ClO4)2Cl2", "space_group": "R-3", "property": "orbital make-up of the electronic states", "method": {"name": "r²SCAN+rVV10, with Löwdin's projections of the states", "program": "our DFT code", "known_error": "In our tests on 61 crystals, our DFT code and VASP agreed within 0.05 eV on a centre and 1 point on a share nine times in ten, but another choice of orbitals often changes a share by 10 to 60% of itself, and typically moves a centre by 0.1 eV, or by 0.3 for an early metal's d and 0.7 for a metal's p."}, "notes": ["Our DFT code projects the states on free atoms' orbitals, made orthogonal by Löwdin's method, and our own script averages over energy, so counts and shares are approximate.", "A shell's centre is the mean energy of the middle 80% of its filled states, over all its element's atoms, and its marks are the means around their 10% and 90% points. Its count includes its share of the bonds, so a formally empty shell has one too.", "What a shell has below the lowest energy that is counted, as in the 2s bands of N, O and F, is left out, so its count can be short.", "Energies are from the valence-band top, and states are counted down to −12 eV, or −17 for Cs 5p. A shell may have gaps between its marks, so its centre is a mean and needn't be a level. Weight in a distant band can pull a mark far out, and the centre too.", "The shares of the highest filled and the lowest empty state are means over any states that are degenerate with them. Those within 0.3 eV can differ, since a flatter band nearby can outweigh that state.", "The rest of the states lies in shells that aren't named, such as most elements' outer s, or in no orbital, as between the atoms. Most metals' empty p shells aren't projected on, so their neighbours' counts and shares take in part of that weight.", "The empty d shell of Cs isn't projected on, so the other atoms' shares take in part of that weight.", "These states are calculated without spin–orbit coupling, which would split Cs 5p.", "The remaining notes are on the crystal's structure and ground state.", "Without a U, the gap in r²SCAN+rVV10 of a compound with moments on an open d shell can be several times too narrow.", "r²SCAN+rVV10 can choose the wrong magnetic order, or give one to a crystal that really has none."], "caution": "The crystal's structure or ground state is in some doubt; see the notes after the results.", "values": {"filled_shells": {"Cs 5p": {"electrons_per_atom": 6.0, "centre_eV": -6.88, "lower_mark_eV": -7.5, "upper_mark_eV": -6.1}, "Ru 4d": {"electrons_per_atom": 6.4, "centre_eV": -1.72, "lower_mark_eV": -5.9, "upper_mark_eV": 0.0}, "O 2p": {"electrons_per_atom": 4.7, "centre_eV": -4.37, "lower_mark_eV": -9.1, "upper_mark_eV": -2.0}, "N 2p": {"electrons_per_atom": 4.3, "centre_eV": -6.4, "lower_mark_eV": -8.1, "upper_mark_eV": -3.3}, "H 1s": {"electrons_per_atom": 0.4, "centre_eV": -7.47, "lower_mark_eV": -8.3, "upper_mark_eV": -5.4}, "Cl 3p": {"electrons_per_atom": 3.5, "centre_eV": -2.86, "lower_mark_eV": -8.9, "upper_mark_eV": -1.8}}, "shares_within_0.3_eV_of_the_valence_band_top_percent": {"Ru 4d": 90, "H 1s": 4, "N 2p": 2, "Cl 3p": 2}, "shares_within_0.3_eV_of_the_conduction_band_bottom_percent": {"Ru 4d": 93, "H 1s": 5, "N 2p": 1, "Cl 3p": 1, "the rest": 1}, "shares_of_the_highest_filled_state_percent": {"Ru 4d": 90, "H 1s": 4, "Cl 3p": 3, "N 2p": 3}, "shares_of_the_lowest_empty_state_percent": {"Ru 4d": 94, "H 1s": 5, "N 2p": 1, "the rest": 1}, "other_spins_edge_below_the_valence_band_top_eV": 0.45, "other_spins_edge_above_the_conduction_band_bottom_eV": 2.95, "top_and_bottom_have_opposite_spins": false}, "structure": {"cell": {"a": 7.268, "c": 27.023}, "sites": [["Cs", "3a", 0, 0, 0], ["Ru", "3b", 0, 0, 0.5], ["O", "6c", 0, 0, 0.3655], ["O", "18f", 0.0687, 0.2125, 0.7062], ["N", "18f", 0.0614, 0.5757, 0.1227], ["H", "18f", 0.0332, 0.3307, 0.5507], ["H", "18f", 0.0725, 0.5371, 0.8598], ["H", "18f", 0.0666, 0.5149, 0.0891], ["Cl", "6c", 0, 0, 0.1295], ["Cl", "6c", 0, 0, 0.3118]], "relaxed_in": "r²SCAN+rVV10", "starting_structure": "a measured one from the Crystallography Open Database"}, "ground_state": {"method": "r²SCAN+rVV10", "program": "our DFT code", "energy_above_hull_meV_per_atom": 403, "magnetic_order": "ferromagnetic", "kind_of_order_is_decided_in_this_method": false}, "notes_on_the_results": {"notes": ["The highest energy at which Cs 5p holds most of the states is −6.70 eV, and the next band begins 0.95 eV above that.", "The remaining notes are on the crystal's structure and ground state.", "The magnetic order is undecided, since the lowest states are too close to rank with confidence. The spins lie 7.3 Å or more apart and hardly couple, so they would be paramagnetic at all but the lowest temperatures.", "The ground state leaves out spin–orbit coupling, which is strong on Ru, and can change or remove the moments, and with them the order and any gap."]}, "run_times": {"this_property": ["Our DFT code, r²SCAN+rVV10 single point with density of states (38 atoms, 5×5×5 k-mesh, 9×9×9 k-mesh for the density of states, spin-polarised): 1.9 min on 16 vCPUs (AMD EPYC)."]}}